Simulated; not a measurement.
{"material": "amorphous Si₉₅B₅ oxide", "nominal_atomic_percent": {"B": 1.68, "O": 66.39, "Si": 31.93}, "how_its_cells_were_made": "The learned potential PET-MAD-S 1.6 cooled 6 melts of about 101 atoms (starting temperature 4400 to 4500 K) at 97 to 120 K/ps, with its pressure corrected to DFT's, to 45% of their starting temperature, and then to 300 K in a few ps. VASP, in r²SCAN+rVV10 without spin, then relaxed each glass's atoms and volume at 0 K. Springs kept the hot anions from pairing. So fast a quench leaves more disorder than a real glass has, and the composition may really crystallise or unmix.", "cell": "Number 3 of 6. One cell's values scatter about the glass's.", "atoms_in_the_cell": {"B": 2, "O": 67, "Si": 32}, "structure": {"method": "A learned potential's quench, last relaxed in r²SCAN+rVV10 by our DFT code.", "cubic_cell_side_angstrom": 11.294, "positions_angstrom": {"B": [[11.01, 10.58, 1.87], [3.12, 1.96, 4.69]], "O": [[10.82, 8.27, 7.51], [0.89, 0.62, 9.68], [10.41, 1.74, 8.11], [4.04, 8.06, 11.27], [8.76, 7.6, 5.95], [10.22, 9.53, 1.5], [7.34, 10.32, 9.73], [11.15, 6.92, 5.19], [3.12, 2.91, 1.65], [3.53, 5.45, 1.72], [3.64, 0.77, 5.08], [0.55, 2.97, 1.8], [6.38, 3.42, 5.45], [1.32, 3.03, 8.64], [10.16, 5.06, 3.44], [6.09, 3.42, 9.43], [8.29, 3.24, 3.67], [4.95, 5.73, 10.17], [8.93, 7.32, 0.74], [1.35, 10.76, 5.39], [7.32, 1.09, 4.84], [10.51, 0.85, 5.51], [2.02, 1.97, 3.86], [3.59, 3.06, 9.93], [5.43, 3.9, 0.57], [5.84, 10.02, 0.51], [3.07, 4.86, 7.94], [5.41, 5.95, 7.28], [6.24, 7.94, 9.78], [6.35, 7.3, 1.07], [7.73, 9.15, 2.19], [8.87, 8.18, 9.29], [9.77, 7.62, 3.17], [4.54, 1.45, 8.18], [5.15, 8.88, 2.75], [8.84, 2.73, 6.22], [3.7, 7.4, 8.82], [7.43, 5.34, 10.9], [1.54, 7.32, 0.28], [10.43, 9.5, 5.22], [7.53, 9.84, 5.21], [11.19, 5.17, 0.42], [3.27, 7.13, 3.58], [9.4, 3.56, 1.34], [11.0, 9.57, 9.87], [5.2, 3.57, 3.02], [6.16, 7.64, 5.31], [0.94, 6.6, 2.76], [7.81, 5.43, 2.23], [5.89, 11.13, 6.77], [2.64, 9.07, 1.95], [10.87, 2.74, 10.59], [0.35, 11.18, 0.81], [4.98, 5.43, 4.66], [3.44, 9.52, 4.53], [11.15, 11.01, 3.16], [1.9, 5.12, 10.18], [3.75, 3.09, 5.12], [3.38, 10.49, 7.05], [4.85, 10.35, 9.2], [3.55, 6.97, 6.24], [5.59, 1.1, 10.55], [2.12, 9.81, 10.77], [2.04, 4.49, 3.5], [8.48, 0.26, 7.05], [11.15, 6.88, 9.67], [7.04, 8.79, 7.52]], "Si": [[4.33, 4.0, 1.72], [0.79, 6.14, 10.76], [4.78, 7.33, 10.04], [4.65, 11.16, 7.79], [7.73, 2.65, 5.04], [2.94, 10.67, 5.5], [5.9, 10.79, 10.38], [5.08, 6.55, 5.78], [2.49, 4.0, 9.18], [1.88, 3.08, 2.69], [10.47, 8.24, 9.1], [10.86, 3.59, 0.67], [2.44, 5.94, 2.88], [10.32, 8.08, 5.98], [9.16, 8.42, 1.92], [7.64, 6.32, 0.88], [10.86, 6.52, 3.63], [7.39, 8.43, 5.98], [6.03, 4.6, 10.55], [8.92, 4.33, 2.69], [0.21, 2.03, 9.27], [3.83, 6.26, 7.69], [3.62, 8.66, 3.19], [7.41, 8.82, 9.07], [6.24, 8.86, 1.59], [4.95, 2.24, 9.54], [11.17, 10.86, 4.78], [9.61, 1.39, 6.76], [7.28, 11.23, 5.98], [0.72, 10.61, 10.61], [5.08, 3.84, 4.6], [2.57, 8.57, 0.4]]}}, "density": {"method": "The volume that VASP's r²SCAN+rVV10 gave after the learned potential's quench.", "known_error": "It was 4% from the measured density (root mean square) in 45 oxide glasses and dense films.", "g_per_cm3": 2.3}, "thermal_conductivity": {"method": "Calculated by the harmonic theory of Allen and Feldman, in r²SCAN+rVV10 without spin, by our plane-wave PAW DFT code. That relaxed the cell's atoms again at its volume, to 0.003 eV/Å, and found its force constants by perturbation theory, at 500 eV and Γ. They were interpolated to 4×4×4 wavevectors, with the long-ranged forces of the Born charges. A mode's diffusivity sums its couplings to the others by the heat flux, and we gave that sum's delta function a Gaussian's standard deviation of 1.5 meV, which is four spacings of the lower half of the modes. The modes have Bose–Einstein statistics, and the structure is frozen at every temperature. Anharmonicity, the long free paths of sound waves, any electrons' heat and a film's interfaces are left out.", "known_error": "It usually reads low, and it failed its check on films. For about 55 bulk oxide glasses at room temperature, it gave a median 0.8 of the measured value, and 0.65 to 1.1 for eight in ten. About a quarter of those were measured as diffusivities, which we multiplied by our own heat capacities. For 19 oxide and nitride films the median was 0.8 too, but that range was 0.5 to 1.6, and it predicted the changes between one laboratory's films no better than assuming none. In–Zn and In–Ga–Zn oxides read 0.45 to 0.75, and no oxide of Hf or Zr could be checked. Other temperatures are nearly unchecked, and the cold values can be much lower still, as Si₃N₄'s was at 100 K.", "at_300_k_w_per_m_k": 0.95, "along_x_y_and_z_at_300_k_w_per_m_k": [0.953, 1.0, 0.898], "by_temperature_w_per_m_k": {"100 K": 0.468, "150 K": 0.653, "200 K": 0.783, "250 K": 0.878, "300 K": 0.95, "400 K": 1.05, "500 K": 1.11, "600 K": 1.15}}, "dielectric_response": {"method": "Perturbation theory in r²SCAN+rVV10 by our DFT code, on a shifted 2×2×2 mesh, with the ions' part from the harmonic modes at Γ. One soft mode can dominate that part in a cell.", "known_error": "These weren't themselves checked against measurements. In 356 oxide cells both constants were a median 2% above those of a method in VASP, whose static constant erred by about 25% against measured oxides. That one was 1.6 to 1.8 times too high for five of nine films with much La or Zr, and only 0.4 to 0.6 of the four highest measured constants, those of Nb₂O₅, SrTa₂O₆, LaLuO₃ and a bismuth borate.", "electronic_dielectric_constant": 2.19, "static_dielectric_constant": 3.9, "mean_born_charges_e": {"B": 2.26, "O": -1.6, "Si": 3.22}}, "run_times": ["r²SCAN+rVV10 relaxation, perturbation theory with a field and Allen–Feldman sums in our DFT code (101 atoms): 438 s on 16 vCPUs (AMD EPYC)."]}